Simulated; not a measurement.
{"formula": "YRuO3", "space_group": "Pnma", "property": "effective masses", "method": {"name": "r²SCAN without spin–orbit coupling or phonons, as the bare bands' conductivity masses, averaged over each edge's carriers at 300 K", "program": "The DFT code and BoltzTraP2 26.3.1", "known_error": "We have no test on magnets, whose masses depend strongly on the functional."}, "notes": ["A carrier's mass is the harmonic mean over directions.", "The distance to the next band is the least at one k-point, among the states within 0.1 eV of the edge.", "The moments are held in their order, which a real crystal may have lost at 300 K. Another order, even of nearly the same energy, can halve or double a heavy mass.", "Coordinates of k are in the reciprocal axes of the conventional cell.", "The remaining notes are on the crystal's structure and ground state.", "r²SCAN can choose the wrong magnetic order, or give one to a crystal that really has none."], "caution": "Some of these results are doubtful; see the notes after them.", "structure": {"cell": {"a": 5.897, "b": 7.504, "c": 5.168}, "sites": [["Y", "4c", 0.0809, 0.25, 0.4678], ["Ru", "4a", 0, 0, 0], ["O", "4c", 0.4403, 0.25, 0.6303], ["O", "8d", 0.1877, 0.5583, 0.6774]], "relaxed_in": "r²SCAN", "starting_structure": "a calculated one from the Materials Cloud three-dimensional crystals database, as copied in the data set Massive Atomic Diversity"}, "values": {"electron_mass_mₑ": 2.9, "electron_masses_by_direction_mₑ": {"along a": 2.5, "along c": 2.7, "along b": 3.9}, "electron_density_of_states_mass_mₑ": 5.5, "effective_density_of_conduction_states_at_300_K_per_cm3": 3.2e+20, "conduction_bottom_at": "near k = (0.43, 0.47, 0)", "distance_to_the_next_conduction_band_of_its_spin_eV": 0.0, "hole_mass_mₑ": 2.2, "hole_masses_by_direction_mₑ": {"along a": 1.3, "along c": 1.8, "along b": 31}, "hole_density_of_states_mass_mₑ": 6.6, "effective_density_of_valence_states_at_300_K_per_cm3": 4.2e+20, "valence_top_at": "near k = (0.32, 0.26, 0)", "distance_to_the_next_valence_band_of_its_spin_eV": 0.0}, "ground_state": {"method": "r²SCAN", "program": "dft", "energy_above_hull_meV_per_atom": 76, "magnetic_order": "antiferromagnetic"}, "notes_on_the_results": {"notes": ["HSE06 puts the conduction bottom near k = (0, 0.33, 0), so the electrons' masses may differ from these.", "The gap of these bands, 0.31 eV, is well under HSE06's, 1.79, but HSE06 can overstate the gaps of such compounds, so either may be the nearer.", "The real crystal may be a metal, without these band edges.", "The remaining notes are on the crystal's structure and ground state.", "Without a U, the gap in r²SCAN of a compound with moments on an open d shell can be several times too narrow.", "The ground state leaves out spin–orbit coupling, which is strong on Ru, and can change or remove the moments, and with them the order and any gap."]}, "run_times": {"this_property": ["r²SCAN single point with band energies, 7 runs (20 atoms, 480 k-points, spin-polarised): from 51 s (bands at 74 k-points) to 2.1 min (bands at 285 k-points) on 16 vCPUs (AMD EPYC), summing to 10 min.", "BoltzTraP2, band interpolation and Boltzmann transport (20 atoms, 14 bands, 630 irreducible k-points): 35 s on 4 vCPUs (Intel Xeon).", "Together these used 2.7 vCPU-hours."]}}